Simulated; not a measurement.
{"formula": "Li4Ta3NbO12", "space_group": "R3", "property": "point defect", "of": {"defect": "Li vacancy", "site": ["Li", "3a", 0, 0, 0.4987]}, "method": {"name": "r²SCAN supercell at one k-point, searched from several starting structures in PBEsol, corrected for its size, and set against HSE06's band edges", "program": "VASP 6.6.1, with our DFT code for the band edges and the permittivity, and pydefect 0.10.1 for the correction", "known_error": "This sort of defect wasn't checked systematically, but donors' levels deeper than 0.1 eV were 0.4 eV from measured ones on average, and anion vacancies' 0.6 eV, and localised holes were up to 0.8 eV too deep; formation energies were 0.5 eV off for Schottky and Frenkel pairs, nearly all in halides, and a like calculation of neutral oxygen vacancies was 0.8 eV off."}, "notes": ["The remaining notes are on the crystal's structure and ground state.", "In a wide-gap oxide of Ti, V, Nb, Ta, Mo or W, the gap in r²SCAN is typically 0 to 15% below the measured edge of absorption, by our tests."], "caution": "Some of these results are doubtful; see the notes after them.", "structure": {"cell": {"a": 5.136, "c": 27.638}, "sites": [["Li", "3a", 0, 0, 0], ["Li", "3a", 0, 0, 0.2489], ["Li", "3a", 0, 0, 0.4987], ["Li", "3a", 0, 0, 0.7482], ["Ta", "3a", 0, 0, 0.1405], ["Ta", "3a", 0, 0, 0.3905], ["Ta", "3a", 0, 0, 0.8904], ["Nb", "3a", 0, 0, 0.6402], ["O", "9b", 0.0459, 0.7025, 0.3567], ["O", "9b", 0.0469, 0.3439, 0.1067], ["O", "9b", 0.0469, 0.3436, 0.6066], ["O", "9b", 0.0471, 0.703, 0.8567]], "relaxed_in": "r²SCAN", "starting_structure": "an ordered model of a disordered alloy, made by putting other elements into a structure from the Materials Project or the Crystallography Open Database and relaxing it with the learned potential PET-OMat"}, "values": {"host_band_gap_eV": 5.18, "stable_charges": null, "transition_levels": [{"charges": "+1/0", "above_valence_band_eV": null, "below_conduction_band_eV": null}, {"charges": "0/-1", "above_valence_band_eV": 0.94, "below_conduction_band_eV": 4.24, "kind": "hole localised at the defect"}], "formation_energy_with_fermi_level_at_valence_band_top_eV": {"+1": null, "0": 2.2, "-1": 3.15}, "formation_energy_with_fermi_level_in_mid_gap_eV": 0.55, "growth_for_these_energies": {"favours_the_defect": "most", "chemical_potentials_from_elements_at_0_K_eV": {"Li": -3.24}, "in_equilibrium_with": ["O₂ gas at 1000 K and 1 bar", "solid LiTaO₃ from the Materials Project", "solid LiNb₃O₈ from the Materials Project"]}, "opposite_growth": {"chemical_potentials_from_elements_at_0_K_eV": {"Li": -1.74}, "in_equilibrium_with": ["solid LiTaO₃ from the Materials Project", "solid Li₃NbO₄ from the Materials Project", "solid LiNbO₂ from the Materials Project"], "adds_to_formation_energy_eV": 1.5}, "unpaired_electrons": {"+1": 0, "0": 1, "-1": 0}, "capture_of_a_carrier": {"charge_before": 0, "captures": "electron", "zero_phonon_line_eV": 4.24, "relaxation_energy_eV": 1.38, "mean_phonon_energy_meV": 52, "huang_rhys_factor": 26.4, "classical_barrier_to_nonradiative_capture_eV": 1.47, "emission_peak_if_radiative_eV": 2.85, "emission_width_at_300_K_eV": 0.72}}, "ground_state": {"method": "r²SCAN", "program": "our DFT code", "energy_above_hull_meV_per_atom": 1, "magnetic_order": "none"}, "notes_on_the_results": {"notes": ["Charges from +3 to −1 were calculated, in a supercell of 80 atoms whose images lie 10.3 Å apart. There, at one mean-value k-point, away from Γ, VASP relaxed 16 defect structures with PBEsol, and then, with r²SCAN, the best at each charge that the defect held. A relaxation stops, often at its first step in the second functional, once it is predicted to gain under 4 meV more in the first or 8 meV in the second, and that gain is counted. One that runs out of steps may have up to 50 meV left. The size correction (after Kumagai and Oba) uses a static permittivity of 32 to 41 by axis. Of three sites it is on the one that is lowest at a charge of −1, by 0.02 and 0.03 eV in PBEsol. Its other charges were started only there, and on another site its levels may differ. Of the four sites that Li has, only three were calculated.", "Aligned by the mean electrostatic potential, HSE06's valence-band top lies 0.73 eV below r²SCAN's, and its conduction-band bottom 0.34 eV above r²SCAN's, whose gap is 4.12 eV with the supercell's settings. These values leave out spin–orbit coupling, which narrows the ground state's gap by 0.08 eV. Unless it is said below, a deep level stays put while those edges move, so its depth changes by that edge's shift.", "At the level (0/−1) the hole is localised on a single O (one with 1 Li and 2 Ta neighbours). Its energy is taken from the orbital that it empties, in the distorted cell with that orbital filled, since r²SCAN would spread it out, and moves with the valence-band top from r²SCAN to HSE06.", "At a charge of −1, its 6 nearest O (at first 2.04 to 2.26 Å away) move about 0.1 Å outwards. At a charge of +2, with one unpaired electron and 85% of the atoms' spin on two O, its 6 nearest O (at first 2.04 to 2.26 Å away) move by up to 0.2 Å outwards and 0.5 Å inwards. At a charge of 0 the defect has the localised hole. 74% of its orbital is on one O. The O's 2 bonds to Ta, of 1.89 to 2.05 Å, lengthen by between 0.14 and 0.21 Å, and its bond to Li, of 2.01 Å, lengthens by 0.02 Å.", "These energies put the crystal 1 meV per atom above its competing phases of other formulas, which is within the functional's error, so it is taken as level with them, which narrows the chemical potentials' range or fixes them.", "At a charge of 0 the defect can capture an electron from the conduction-band bottom, which frees 4.24 eV. The atoms then move, by 3.4 amu^½ Å in mass-weighted distance, and give 1.38 eV to phonons, so the emission peaks at 2.85 eV. Of that relaxation, 0.36 eV is the correction for the cell's size, mostly for the ions' polarisation beyond it. The motion and its forces are only those within the cell. By the forces that set off that motion, the phonons' mean energy is 52 meV, and so the Huang–Rhys factor is 26. That makes the band 0.63 eV wide at half its height in the cold, and 0.72 eV at 300 K. The two states' parabolas cross 1.5 eV up, which is the classical barrier to capture without light. Any error in HSE06's gap passes into these energies. Stiff modes rule the phonons' mean energy, so the Huang–Rhys factor is a lower bound. The electron is taken from its band's edge, though by this method it first traps itself in this crystal, by 0.65 eV, which would lower the zero-phonon line by as much. In our tests in GaN, this method's emission peaks were 0.15 to 0.9 eV too low.", "At a charge of +2, but for the move of the valence-band top to HSE06's, holes are bound hardly more deeply than in the perfect crystal, if at all, and may lie on the host. So that charge isn't counted. The closed shell at a charge of +1 came out unstable beside a stable open one, from whose structure it wasn't started. So a lower form or spin of it may have been missed, and its energy and levels aren't settled. By this method a hole also traps itself in the perfect crystal, by 0.77 eV, so no more than the rest of its depth binds it to the defect. Whether a charge more positive than +1 is stable isn't known, since that turns on an energy that this method can't give.", "These numbers aren't settled, and are only for information. The charges that came out stable are +2, 0 and −1. With the Fermi level at the valence-band top, the formation energy came out at 0.67 eV at a charge of +2 and 1.64 eV at +1. Counted from the valence-band top, the runs put the level (+2/0) at 0.77 eV.", "O₂ is taken as no richer than at 1000 K and 1 bar, and all else is at 0 K. With the Fermi level less than 2.04 eV below the conduction-band bottom its energy is below zero, so it would form until it had pushed the Fermi level back.", "Its structure at a charge of +1 isn't described here, and may differ by bonds that are broken or made. In such a compound of Nb and Ta, HSE06's gap may be too wide as well as too narrow, and the levels' depths err with it. The edges' error also passes into the formation energies of charged states, and of those with a shallow or localised carrier."]}, "run_times": {"this_property": ["Our DFT code, r²SCAN single point (20 atoms, 49 k-points): 9 s on 4 vCPUs (AMD EPYC).", "Our DFT code, HSE06 single point with band energies (20 atoms, 32 k-points, bands at 4 k-points): 54 s on 16 vCPUs (AMD EPYC).", "Our DFT code, r²SCAN single point with band energies (20 atoms, 108 k-points, bands at 4 k-points): 15 s on 4 vCPUs (AMD EPYC).", "Our DFT code, r²SCAN DFPT Γ-point phonons, permittivity and Born charges with their ground state (20 atoms, 49 k-points, 49-point k-mesh for the density and further k-points of its own for the field's response): 32 s on 16 vCPUs (AMD EPYC).", "pydefect, finite-size charge corrections, 24 runs: 2 to 3 s each on 4 vCPUs (AMD EPYC), summing to 59 s.", "Its runs, timed or not, include those on the perfect crystal, and any on an element, but not those behind its hull of competing phases."]}}